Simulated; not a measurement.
{"formula": "TiNb2Se6", "space_group": "C2/m", "property": "electric field gradients and quadrupole couplings", "method": {"name": "r²SCAN+rVV10", "program": "dft", "known_error": "In our tests on 74 crystals, 83 quadrupole couplings of various elements lay typically 10% from the measured ones, and within 25% four times in five, though small ones can be far off."}, "notes": ["The gradients are for atoms at rest. Vzz is the tensor's principal value of largest size. A coupling is the size of eQVzz/h, for the isotope's tabulated quadrupole moment Q (Stone, IAEA, INDC(NDS)-0833, 2021). A site's number counts its element's sites in the structure's order."], "caution": "Some of these results are doubtful; see the notes after them.", "structure": {"cell": {"a": 13.815, "b": 3.501, "c": 8.689, "beta": 109.46}, "sites": [["Ti", "2a", 0, 0, 0], ["Nb", "4i", 0.3305, 0, 0.6631], ["Se", "4i", 0.0249, 0, 0.3058], ["Se", "4i", 0.3122, 0, 0.3563], ["Se", "4i", 0.3615, 0, 0.9755]], "relaxed_in": "r²SCAN+rVV10", "starting_structure": "a calculated one from the Alexandria database"}, "values": {"sites": {"Ti": {"Vzz_1e21_V_per_m2": -3.17, "asymmetry": 0.38, "isotope": "49Ti", "quadrupole_coupling_size_MHz": 18.9, "highest_NQR_line_MHz": 4.0}, "Nb": {"Vzz_1e21_V_per_m2": -6.9, "asymmetry": 0.19, "Vzz_axis": "at 50° to its shortest bond (to Se)", "isotope": "93Nb", "quadrupole_coupling_size_MHz": 53.4, "highest_NQR_line_MHz": 8.87}, "Se1": {"Vzz_1e21_V_per_m2": -3.91, "asymmetry": 0.08}, "Se2": {"Vzz_1e21_V_per_m2": -2.66, "asymmetry": 0.45}, "Se3": {"Vzz_1e21_V_per_m2": -3.79, "asymmetry": 0.02}}}, "ground_state": {"method": "r²SCAN+rVV10", "program": "dft", "energy_above_hull_meV_per_atom": 35, "magnetic_order": "none"}, "notes_on_the_results": {"notes": ["By Löwdin's projections, Nb's d orbitals hold 4.07 electrons, and dxy + dx²−y² − (dxz + dyz)/2 − dz² is −0.11, with z along the axis of Vzz. These counts move charge from anions to cations, so they compare only between sites with like neighbours, and to about 0.03 electron. A positive imbalance makes Vzz more positive, but uneven p orbitals, which aren't counted, often outweigh it.", "At Ti, Se1, Se2 and Se3, a coarser mesh of k-points may change the gradient by up to a quarter, or by 0.04 × 10²¹ V/m² where it is small."]}, "run_times": {"this_property": ["r²SCAN+rVV10 single point with electric field gradients, 2 runs (9 atoms): 24 s (972 k-points) and 37 s (2,112 k-points) on 16 vCPUs (AMD EPYC).", "r²SCAN+rVV10 single point (9 atoms, 480 k-points): 20 s on 16 vCPUs (AMD EPYC).", "Together these used 22 vCPU-minutes."]}}